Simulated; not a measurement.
{"formula": "CuHgPO4", "space_group": "C2/m", "property": "magnetic ground state among collinear orders", "method": {"name": "r²SCAN", "program": "dft", "known_error": "On insulators without a U in our tests, it told rightly whether a magnet has a net moment or is an antiferromagnet in 124 of 135, missed measured ordered moments by 0.4 μB on average, and gave an order to 9 of 22 that really have none. Its competing phases and elements may have used any of our builds. Put on one zero, their energies agreed within 0.13 meV per atom in nine of ten, but about one magnetic run in fifty ended in another state."}, "notes": ["The moments are spins alone, and a site's is that within a sphere whose radius is about 0.4 of its atom's shortest bond.", "A label such as O1 counts that element's sites, in the structure's order.", "The values with spin–orbit coupling rest on a further run, with no atom moved and the spins started along c. All the others leave it out.", "r²SCAN binds monovalent Cu in oxides too weakly against divalent Cu and the metal, by about 0.1 eV for each Cu atom in our test against measurement. So it makes Cu₂O unstable against CuO and Cu, though the real one is stable."], "caution": "Some of these results are doubtful; see the notes after them.", "values": {"magnetic_order": "antiferromagnetic", "kind_of_order_is_decided_in_this_method": true, "net_moment_μB_per_formula_unit": 0.0, "site_moments_μB": {"Cu": [0.68, -0.68], "O1": [0.04, -0.04], "O2": [0.06, -0.06], "O3": [0.05, -0.05]}, "with_spin_orbit": {"sizes_of_spin_moments_μB": {"Cu": 0.68}}, "without_it_on_the_same_k_points": {"sizes_of_spin_moments_μB": {"Cu": 0.68}}, "list_of_orders": [{"order": "the ground state's order (spins opposed in all of the Cu–Cu pairs at 2.89 Å, half at 4.91 Å and all at 6.11 Å)", "energy_meV_per_magnetic_atom": -22}, {"order": "spins opposed in all of the Cu–Cu pairs at 2.89 Å, half at 4.91 Å and none at 6.11 Å", "energy_meV_per_magnetic_atom": -22}, {"order": "spins opposed in none of the Cu–Cu pairs at 2.89 Å, half at 4.91 Å and none at 6.11 Å", "energy_meV_per_magnetic_atom": -20}, {"order": "spins opposed in none of the Cu–Cu pairs at 2.89 Å, half at 4.91 Å and all at 6.11 Å", "energy_meV_per_magnetic_atom": -20}, {"order": "parallel spins", "energy_meV_per_magnetic_atom": 0}]}, "structure": {"cell": {"a": 8.45, "b": 6.129, "c": 8.205, "beta": 114.79}, "sites": [["Cu", "4i", 0.1502, 0, 0.1711], ["Hg", "4i", 0.4438, 0, 0.6214], ["P", "4i", 0.2323, 0, 0.8429], ["O", "4i", 0.0336, 0, 0.7484], ["O", "4i", 0.2993, 0, 0.0478], ["O", "8j", 0.189, 0.3059, 0.2224]], "relaxed_in": "r²SCAN", "starting_structure": "a calculated one from the Alexandria database"}, "ground_state": {"method": "r²SCAN", "program": "dft", "energy_above_hull_meV_per_atom": 21}, "notes_on_the_results": {"notes": ["By their coarse meshes of k-points, the list's energies can be several meV off.", "Spins are opposed in all of the Cu–Cu pairs at 2.89 Å. The spins form (111) layers 1.3 to 2.3 Å apart, two up and two down.", "This is the lowest state found from 13 collinear starts. The list's distances and energies, per Cu, are from rougher runs with fewer k-points, on the structure relaxed from parallel spins. With the full k-points, and relaxed only where that promised a gain, this state lies 22 meV per Cu below parallel spins. Relaxing this order promised next to no gain, so its structure is the one to which the parallel start relaxed. The list leaves out further states, from −6.5 up.", "Without a U, the gap in r²SCAN of a compound with moments on an open d shell can be several times too narrow."]}}